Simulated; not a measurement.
{"material": "amorphous SiO₂/largely crystalline HfO₂ with an oxide layer of Li", "family": "dipole layers between amorphous silica and largely crystalline hafnia", "design": {"dopant": "Li", "codopant": null, "share": 50}, "added_cations_1e14_per_cm2": {"Li": 7.26}, "method": "Learned potentials made this structure. NEP89 quenched the two films, and PET-MAD relaxed them, and then, with every mass set to 25 u, melted the middle of the stack at 5000 K, held it at 3200 K for 4.5 ps, cooled it to 1400 K in 9 ps and then to 100 K, and relaxed it. r²SCAN at 500 eV (PAW, Γ point, dipole correction) then relaxed it for up to 12 steps, towards 0.12 eV/Å. Atoms tagged 0 stayed where the potentials put them, and those tagged 2 moved as one body. The undoped stacks' and crystalline oxides' values were calculated beforehand in the DFT code, with the same PAW files. A threshold shift is the vacuum step of a blank, which is the same stack with a layer of HfO₂, less this stack's.", "check_against_measurements": "This method missed its check: for six elements, differences between mean shifts were 0.32 V off, where 0.25 was allowed and predicting no change gives 0.44. That supports a large change's direction, and not its size. The other quantities are unchecked. No measured shift was compared for Li.", "limits": "There is no silicon channel, gate metal or fixed charge, and the layer was put at the interface by hand. The potentials have no explicit long-range electrostatics. PET-MAD's energies favour large dipoles more than r²SCAN's do, so it probably exaggerates differences between layers. The slab's free faces can set its gap. The melt's height is fixed by an assumed volume for each oxide, which the added thickness mostly repeats.", "note": "This is one small glass. Its step scatters from glass to glass by 0.6 to 1.2 V, depending on the layer, so only the mean of many is a prediction. A state's shares are as the DFT code divides it among the atoms, and another division would give other shares.", "zero_of_the_shifts": "The blank only adds HfO₂ to HfO₂, which should shift nothing, yet its vacuum step lies 0.26 ± 0.05 V from that of the stack with no layer, for an unknown cause. So the zero of these shifts is unsure by about that much, and those from the blank were mostly more negative than the measured ones.", "threshold_shift_of_all_cells_V": {"mean": -0.852, "standard_error": 0.079, "cells": 126, "mean_from_the_stack_with_no_layer": -0.586}, "r2SCAN": {"vacuum_step_hafnia_less_silica_eV": -1.203, "slab_gap_eV": 3.947, "highest_filled_state_shares": {"Si": 0.0, "O": 0.95, "Hf": 0.04, "Li": 0.0}, "lowest_empty_state_shares": {"Si": 0.0, "O": 0.39, "Hf": 0.6, "Li": 0.0}, "threshold_shift_V": -0.277, "largest_force_left_eV_per_angstrom": 0.068, "dopants": {"Li": {"effective_coordination_number": 3.24, "oxygen_bond_angstrom": 1.978, "share_of_its_oxygens_on_Si": 0.67, "share_of_its_oxygens_on_Hf": 0.57}}, "Si_O_Si_bridges": 41, "oxygens_on_one_Si": 14, "O_O_bonds": 0}, "structure_from_the_learned_potentials": {"cell_angstrom": [10.5, 10.5, 28.0], "elements": "Si O Si O O O O O O Si O O Si O O O Si O O O Si O O O Si O O O O O Si O Si Si Si Si Si Si O O O O O Si Si O O O Si O O Si O Si Si O O Si O Si O O O O Si O O O O O Si O O Hf O O O O O O O O Hf Hf O Hf O O Hf O O O O O O O O O Hf Hf Hf Hf Hf Hf Hf O Hf O O O O O Hf Hf Hf Hf O O O Hf O O O Hf O O O Hf O O O O O Hf Hf O O O O Hf O Hf O O Li Li O Li Li O Li Li Li Li O O", "tags": "001010011000010001111111000001010000111000110110110101100110010001101110211221221112112121212112221212111221111211212211222211222212122112121221111111111111", "positions_angstrom": [[4.132, 8.754, 6.185], [2.688, 8.373, 5.483], [9.445, 1.992, 11.935], [7.721, 10.191, 6.546], [8.019, 1.172, 11.994], [3.812, 10.216, 6.793], [1.936, 1.716, 6.304], [3.649, 3.317, 10.253], [1.84, 7.682, 12.304], [5.612, 3.394, 6.897], [0.353, 2.418, 8.393], [10.269, 0.332, 6.9], [8.254, 7.881, 8.721], [9.286, 2.937, 10.574], [8.756, 3.938, 8.156], [3.432, 5.638, 8.603], [9.342, 2.672, 8.987], [2.683, 0.908, 11.209], [0.466, 5.315, 12.419], [5.794, 4.941, 14.463], [3.454, 7.684, 11.97], [6.202, 3.866, 11.174], [1.465, 3.403, 13.923], [7.673, 6.258, 12.511], [0.407, 1.832, 6.855], [3.043, 1.366, 8.573], [9.001, 9.326, 8.703], [4.945, 4.82, 6.474], [0.233, 7.231, 5.805], [9.459, 3.192, 13.082], [9.237, 6.753, 6.243], [3.479, 7.693, 10.31], [8.638, 3.799, 6.529], [2.546, 6.866, 9.228], [3.883, 5.871, 7.048], [1.753, 7.31, 6.331], [0.738, 6.704, 11.628], [2.692, 3.752, 14.975], [5.194, 1.531, 10.302], [9.83, 2.774, 6.028], [2.514, 5.866, 6.153], [5.71, 3.415, 8.501], [9.943, 4.849, 14.912], [5.104, 9.401, 13.799], [7.04, 8.724, 6.327], [6.495, 2.253, 14.744], [5.773, 8.021, 14.323], [8.46, 1.379, 8.509], [5.291, 3.204, 10.054], [0.191, 1.072, 12.104], [4.424, 7.41, 7.073], [8.253, 7.426, 11.605], [5.634, 8.903, 5.523], [5.44, 3.449, 15.008], [0.104, 4.272, 13.579], [9.16, 6.843, 7.866], [8.917, 5.226, 5.816], [3.505, 1.652, 10.113], [7.9, 7.081, 10.054], [3.354, 1.25, 7.004], [6.888, 8.104, 7.849], [9.88, 7.562, 11.648], [7.098, 3.296, 6.232], [4.581, 2.198, 6.493], [8.854, 0.055, 7.659], [5.267, 3.297, 16.671], [8.139, 3.086, 16.719], [1.863, 7.658, 7.95], [7.68, 8.94, 11.714], [4.181, 6.466, 12.72], [7.68, 10.215, 12.681], [8.114, 7.74, 5.58], [9.135, 1.543, 22.462], [6.747, 1.634, 16.692], [8.065, 0.109, 16.533], [6.326, 1.54, 22.513], [9.136, 5.045, 22.46], [7.818, 8.487, 18.845], [1.396, 3.292, 20.701], [3.891, 8.541, 22.464], [10.21, 9.381, 17.345], [2.86, 5.329, 15.114], [1.389, 8.33, 16.908], [10.43, 10.29, 22.089], [0.784, 8.828, 15.071], [3.977, 3.563, 18.352], [3.886, 1.548, 22.458], [4.533, 10.149, 15.11], [7.763, 1.542, 20.99], [5.254, 8.342, 18.269], [3.927, 6.791, 20.504], [8.027, 6.588, 16.424], [9.142, 8.543, 22.463], [0.146, 1.398, 15.615], [2.285, 10.418, 16.996], [3.883, 5.045, 22.464], [6.325, 5.041, 22.514], [3.921, 3.298, 20.504], [4.464, 6.523, 14.908], [5.18, 6.792, 22.089], [4.137, 9.701, 16.982], [2.514, 5.043, 20.988], [9.636, 5.439, 16.809], [9.875, 10.122, 15.393], [3.906, 6.781, 18.31], [6.646, 3.292, 20.7], [10.433, 6.792, 22.085], [2.591, 3.117, 16.472], [2.773, 5.054, 18.727], [7.678, 1.479, 18.822], [2.557, 8.3, 18.727], [9.172, 3.291, 20.506], [6.87, 6.643, 18.051], [9.082, 3.044, 18.478], [7.763, 5.042, 20.989], [1.328, 1.722, 17.318], [9.175, 10.29, 20.505], [1.076, 5.042, 22.511], [0.137, 3.721, 17.5], [8.811, 10.191, 18.428], [1.076, 1.541, 22.517], [6.332, 8.543, 22.515], [6.649, 10.291, 20.697], [5.175, 3.292, 22.087], [3.992, 9.067, 12.645], [6.13, 10.459, 13.094], [6.651, 6.793, 20.703], [5.183, 10.29, 22.088], [1.399, 10.292, 20.701], [3.926, 10.289, 20.506], [5.385, 5.262, 18.814], [9.176, 6.793, 20.503], [2.722, 1.978, 18.808], [2.518, 8.543, 20.989], [2.512, 1.542, 20.99], [5.287, 0.647, 17.702], [0.555, 6.61, 17.21], [1.402, 6.794, 20.695], [10.244, 1.326, 18.509], [10.426, 3.291, 22.09], [3.332, 7.784, 16.3], [7.767, 8.542, 20.99], [1.082, 8.54, 22.512], [8.286, 5.081, 18.619], [7.895, 4.609, 11.34], [7.38, 6.495, 14.479], [5.334, 6.358, 16.691], [5.458, 10.044, 19.268], [1.866, 1.91, 12.533], [1.281, 6.337, 10.138], [1.342, 10.224, 11.566], [5.749, 5.357, 12.385], [6.061, 1.778, 12.123], [9.26, 2.778, 15.226], [8.668, 9.93, 13.875], [4.007, 3.06, 14.294]]}, "structure_after_r2SCAN": {"cell_angstrom": [10.5, 10.5, 28.0], "elements": "Si O Si O O O O O O Si O O Si O O O Si O O O Si O O O Si O O O O O Si O Si Si Si Si Si Si O O O O O Si Si O O O Si O O Si O Si Si O O Si O Si O O O O Si O O O O O Si O O Hf O O O O O O O O Hf Hf O Hf O O Hf O O O O O O O O O Hf Hf Hf Hf Hf Hf Hf O Hf O O O O O Hf Hf Hf Hf O O O Hf O O O Hf O O O Hf O O O O O Hf Hf O O O O Hf O Hf O O Li Li O Li Li O Li Li Li Li O O", "tags": "001010011000010001111111000001010000111000110110110101100110010001101110211221221112112121212112221212111221111211212211222211222212122112121221111111111111", "positions_angstrom": [[4.132, 8.754, 6.185], [2.688, 8.373, 5.483], [9.324, 2.062, 11.954], [7.721, 10.191, 6.546], [7.9, 1.256, 11.954], [3.812, 10.216, 6.793], [1.936, 1.716, 6.304], [3.597, 3.406, 10.186], [1.75, 7.684, 12.277], [5.612, 3.394, 6.897], [0.353, 2.418, 8.393], [10.269, 0.332, 6.9], [8.254, 7.881, 8.721], [9.283, 2.957, 10.564], [8.756, 3.938, 8.156], [3.432, 5.638, 8.603], [9.342, 2.672, 8.987], [2.532, 1.07, 11.2], [0.196, 5.413, 12.279], [5.639, 5.096, 14.362], [3.348, 7.773, 11.925], [6.143, 3.984, 11.152], [1.259, 3.586, 13.824], [7.613, 6.432, 12.509], [0.407, 1.832, 6.855], [3.043, 1.366, 8.573], [9.001, 9.326, 8.703], [4.945, 4.82, 6.474], [0.233, 7.231, 5.805], [9.258, 3.3, 13.052], [9.237, 6.753, 6.243], [3.423, 7.773, 10.277], [8.638, 3.799, 6.529], [2.546, 6.866, 9.228], [3.883, 5.871, 7.048], [1.753, 7.31, 6.331], [0.627, 6.788, 11.54], [2.495, 3.956, 14.846], [5.112, 1.613, 10.378], [9.83, 2.774, 6.028], [2.514, 5.866, 6.153], [5.71, 3.415, 8.501], [9.739, 5.056, 14.8], [4.954, 9.552, 13.732], [7.04, 8.724, 6.327], [6.258, 2.388, 14.523], [5.632, 8.184, 14.256], [8.46, 1.379, 8.509], [5.244, 3.264, 10.052], [0.045, 1.128, 12.234], [4.424, 7.41, 7.073], [8.191, 7.552, 11.547], [5.634, 8.903, 5.523], [5.245, 3.605, 14.854], [-0.118, 4.424, 13.491], [9.16, 6.843, 7.866], [8.917, 5.226, 5.816], [3.436, 1.741, 10.115], [7.88, 7.043, 10.03], [3.354, 1.25, 7.004], [6.888, 8.104, 7.849], [9.822, 7.736, 11.537], [7.098, 3.296, 6.232], [4.581, 2.198, 6.493], [8.854, 0.055, 7.659], [5.063, 3.424, 16.503], [7.885, 3.208, 16.539], [1.863, 7.658, 7.95], [7.558, 9.051, 11.493], [4.133, 6.577, 12.631], [7.509, 10.27, 12.535], [8.114, 7.74, 5.58], [8.928, 1.702, 22.282], [6.52, 1.741, 16.499], [7.873, 0.265, 16.337], [6.119, 1.699, 22.332], [8.929, 5.204, 22.279], [7.623, 8.666, 18.672], [1.189, 3.45, 20.52], [3.684, 8.7, 22.283], [10.024, 9.55, 17.136], [2.672, 5.531, 14.977], [1.213, 8.522, 16.691], [10.223, 10.448, 21.908], [0.62, 9.016, 14.863], [3.779, 3.718, 18.192], [3.679, 1.706, 22.278], [4.452, 10.356, 15.038], [7.556, 1.701, 20.809], [5.053, 8.501, 18.133], [3.72, 6.95, 20.323], [7.871, 6.811, 16.323], [8.934, 8.702, 22.282], [-0.066, 1.57, 15.453], [2.086, 10.6, 16.81], [3.676, 5.204, 22.283], [6.118, 5.2, 22.333], [3.714, 3.457, 20.323], [4.312, 6.685, 14.788], [4.973, 6.951, 21.908], [3.938, 9.868, 16.89], [2.307, 5.202, 20.807], [9.47, 5.648, 16.697], [9.69, 10.287, 15.189], [3.695, 6.927, 18.156], [6.439, 3.451, 20.519], [10.226, 6.951, 21.904], [2.384, 3.308, 16.331], [2.561, 5.206, 18.552], [7.466, 1.624, 18.638], [2.375, 8.493, 18.534], [8.965, 3.45, 20.325], [6.674, 6.82, 17.913], [8.84, 3.202, 18.29], [7.556, 5.201, 20.808], [1.119, 1.894, 17.153], [8.968, 10.449, 20.324], [0.869, 5.201, 22.33], [-0.101, 3.892, 17.329], [8.626, 10.357, 18.234], [0.868, 1.7, 22.336], [6.125, 8.702, 22.334], [6.442, 10.45, 20.516], [4.968, 3.451, 21.906], [3.789, 9.172, 12.642], [5.964, 10.543, 12.931], [6.444, 6.952, 20.522], [4.976, 10.449, 21.907], [1.192, 10.451, 20.52], [3.718, 10.448, 20.325], [5.162, 5.403, 18.669], [8.968, 6.952, 20.322], [2.508, 2.132, 18.639], [2.311, 8.702, 20.808], [2.305, 1.701, 20.809], [5.08, 0.827, 17.595], [0.409, 6.797, 17.065], [1.195, 6.953, 20.514], [10.033, 1.496, 18.334], [10.219, 3.45, 21.909], [3.168, 7.981, 16.111], [7.56, 8.701, 20.81], [0.875, 8.699, 22.331], [8.061, 5.233, 18.458], [7.824, 4.795, 11.188], [7.263, 6.723, 14.407], [5.154, 6.507, 16.568], [5.275, 10.199, 19.117], [1.726, 2.021, 12.564], [1.251, 6.358, 10.104], [1.228, 10.355, 11.598], [5.705, 5.489, 12.353], [5.987, 1.985, 12.304], [9.058, 2.944, 15.112], [8.427, 9.867, 13.753], [3.796, 3.257, 14.145]]}, "run_times": ["melt and quench of 2 cells with the learned potential PET-MAD, 64 runs (156 atoms): 1,979 to 5,468 s each on 4 vCPUs (AMD EPYC, Intel Xeon).", "r²SCAN relaxation, 126 runs (156 atoms): 79 to 797 s each on 16 vCPUs (AMD EPYC, Intel Xeon).", "HSE06 single point, 4 runs (156 atoms): 360 to 636 s each on 16 vCPUs (AMD EPYC, Intel Xeon)."]}